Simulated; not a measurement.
{"formula": "Th2S5", "space_group": "Pbcn", "property": "point defect", "of": {"defect": "Th vacancy"}, "method": {"name": "r²SCAN supercell at one k-point, searched from several starting structures in PBEsol, corrected for its size, and set against HSE06's band edges", "program": "VASP 6.6.1, with our DFT code for the band edges and the permittivity, and pydefect 0.10.1 for the correction"}, "notes": ["Charges from +4 to −4 were calculated, in a supercell of 56 atoms whose images lie 10.8 Å apart. There, at one mean-value k-point, away from Γ, VASP relaxed 24 defect structures with PBEsol, and then, with r²SCAN, the best at each charge that the defect held. A relaxation stops, often at its first step in the second functional, once it is predicted to gain under 4 meV more in the first or 8 meV in the second, and that gain is counted. One that runs out of steps may have up to 50 meV left. The size correction (after Kumagai and Oba) uses a static permittivity of 18 to 33 by axis.", "Two or more of the vacancy's holes can bond the anions around it in many ways, and the search began from few of those. In our tests on cations' vacancies a wider one lowered some states by over 1 eV, and changed the stable charges of 25 of 38, mostly by adding a positive one low in the gap. So at the charges that hold that many holes the energy may be too high, and a stable charge or a level may be missing or wrong.", "The remaining notes are on the crystal's structure and ground state.", "The gap in r²SCAN is typically 20 to 30% too narrow, by our tests."], "caution": "Some of these results are doubtful; see the notes after them.", "values": {"host_band_gap_eV": 2.74, "stable_charges": [2, 0, -1, -4], "further_charges_may_be_stable": true, "transition_levels": [{"charges": "+2/0", "above_valence_band_eV": 0.24, "below_conduction_band_eV": 2.5}, {"charges": "0/-1", "above_valence_band_eV": 0.87, "below_conduction_band_eV": 1.86}, {"charges": "-1/-4", "above_valence_band_eV": 0.88, "below_conduction_band_eV": 1.86}], "formation_energy_with_fermi_level_at_valence_band_top_eV": {"+4": 2.34, "+3": 2.25, "+2": 1.98, "+1": 2.69, "0": 2.45, "-1": 3.32, "-2": 4.25, "-4": 5.97}, "formation_energy_with_fermi_level_in_mid_gap_eV": 0.49, "growth_for_these_energies": {"favours_the_defect": "most", "chemical_potentials_from_elements_at_0_K_eV": {"Th": -7.02}, "in_equilibrium_with": ["elemental S"]}, "opposite_growth": {"chemical_potentials_from_elements_at_0_K_eV": {"Th": -6.65}, "in_equilibrium_with": ["solid ThS₂ from Alexandria"], "adds_to_formation_energy_eV": 0.37}, "unpaired_electrons": {"+2": 0, "0": 0, "-1": 1, "-4": 0}, "capture_of_a_carrier": {"charge_before": -1, "captures": "electron", "zero_phonon_line_eV": 1.81, "relaxation_energy_eV": 0.24, "mean_phonon_energy_meV": null, "huang_rhys_factor": null, "classical_barrier_to_nonradiative_capture_eV": null, "emission_peak_if_radiative_eV": 1.57, "emission_width_at_300_K_eV": 0.26}}, "structure": {"cell": {"a": 7.646, "b": 10.226, "c": 7.686}, "sites": [["Th", "8d", 0.2325, 0.1461, 0.0203], ["S", "4c", 0, 0.7517, 0.25], ["S", "8d", 0.0978, 0.3986, 0.1506], ["S", "8d", 0.1381, 0.1082, 0.389]], "relaxed_in": "r²SCAN", "starting_structure": "a calculated one from the Materials Project"}, "ground_state": {"method": "r²SCAN", "program": "our DFT code", "energy_above_hull_meV_per_atom": 0, "magnetic_order": "none"}, "notes_on_the_results": {"notes": ["Aligned by the mean electrostatic potential, HSE06's valence-band top lies 0.29 eV below r²SCAN's, and its conduction-band bottom 0.33 eV above r²SCAN's, whose gap is 2.11 eV with the supercell's settings. These values leave out spin–orbit coupling, which widens the ground state's gap by 0.02 eV. Unless it is said below, a deep level stays put while those edges move, so its depth changes by that edge's shift.", "The level (+2/0) takes more than one electron at once (negative U), and there the charge +1 lies 0.48 eV higher. The level (−1/−4) is where those two charges cross, but the charge −3 may be stable between them, since its hole might trap itself in so polar a crystal, and no distortion that would trap it was calculated. Whatever that state's energy, the charges −2 and −4 cross 0.86 eV above the valence-band top and 1.88 eV below the conduction-band bottom. The charge of −1 may not be stable at all, since the state at a charge of −3 may lie lower.", "At a charge of 0, its 10 nearest S (at first 2.88 to 3.16 Å away) move by up to 0.4 Å outwards and 0.2 Å inwards, and 4 atoms have between them formed 2 S–S bonds of 2.07 Å. At a charge of −1, with one unpaired electron and 65% of the atoms' spin on two S, its 10 nearest S (at first 2.88 to 3.16 Å away) move by up to 0.4 Å outwards and 0.3 Å inwards, and 4 atoms have between them formed 2 S–S bonds of 2.08 to 2.12 Å. At a charge of +2, its 10 nearest S (at first 2.88 to 3.16 Å away) move by up to 0.3 Å outwards and 0.1 Å inwards, and 6 atoms have between them formed 3 S–S bonds of 2.07 Å. At a charge of −4, its 10 nearest S (at first 2.88 to 3.16 Å away) move by up to 0.1 Å outwards and 0.3 Å inwards, and two S have formed a bond of 2.19 Å.", "At a charge of −1 the defect can capture an electron from the conduction-band bottom, which frees 1.81 eV. The atoms then move, by 9.9 amu^½ Å in mass-weighted distance, and give 0.24 eV to phonons, so the emission peaks at 1.57 eV. Of that relaxation, 0.17 eV is the correction for the cell's size, mostly for the ions' polarisation beyond it. The motion and its forces are only those within the cell. They relax too little within the cell for the phonons' energy to be told from noise, but by a classical estimate the band is 0.26 eV wide at half its height at 300 K. As it came, that energy is 97 meV, for a Huang–Rhys factor of 2.5, which is only for information. The two states' parabolas cross 2.5 eV up, which is the classical barrier to capture without light. Any error in HSE06's gap passes into these energies. This capture is at the level (−1/−2), 0.93 eV above the valence-band top and 1.81 eV below the conduction-band bottom. That isn't among the levels above, since the state at a charge of −2 misses being stable by 0.05 eV where it comes nearest. In that state, its 10 nearest S (at first 2.88 to 3.16 Å away) move by up to 0.1 Å outwards and 0.2 Å inwards, and two S have formed a bond of 2.06 Å. With so little relaxation the barrier can't be told from noise either. In our tests in GaN, this method's emission peaks were 0.15 to 0.9 eV too low.", "Much of the conduction-band bottom lies on Th, whose 5f levels r²SCAN misplaces, so the defect's levels are less sure than usual. That near the valence-band top, and at so high a charge, (+2/0) may not lie in the gap at all, given the error of the correction for the cell's size.", "These further numbers aren't settled. A state at a charge of −3 isn't counted, since a carrier might trap itself more deeply. If it is counted, then by r²SCAN's own states, at +4, +3, +2, +1, 0, −1, −2, −3 and −4, the metastable (−3/−4) lies 0.65 eV above the valence-band top, and (−1/−4) lies 0.88 eV above the valence-band top.", "With the Fermi level less than 1.24 eV below the conduction-band bottom its energy is below zero, so it would form until it had pushed the Fermi level back.", "At a charge of +4 and +3, where it isn't stable, the last carriers may be the band's own, which only so small a cell holds near the defect. The size correction reaches 2.4 eV, so the energy at a charge of −4 is less sure. The level (+2/0) lies inside r²SCAN's own valence band, and would leave the gap if it moved with that edge to HSE06's. HSE06 often makes so wide a gap too narrow, by a few tenths of an eV or, in the widest, by over 2 eV, so levels may lie further from one edge or both than is given, and one just inside the true gap may be missed. The edges' error also passes into the formation energies of charged states, and of those with a shallow or localised carrier."], "on_the_method": {"known_error": "This sort of defect wasn't checked systematically, but donors' levels deeper than 0.1 eV were 0.4 eV from measured ones on average, and anion vacancies' 0.6 eV; formation energies were 0.5 eV off for Schottky and Frenkel pairs, nearly all in halides, and a like calculation of neutral oxygen vacancies was 0.8 eV off."}}, "run_times": {"this_property": ["Our DFT code, r²SCAN single point (28 atoms, 3×3×3 k-mesh): 25 s on 4 vCPUs (Intel Xeon).", "Our DFT code, HSE06 single point with band energies (28 atoms, 3×3×3 k-mesh, bands at 5 k-points): 3.5 min on 32 vCPUs (AMD EPYC).", "Our DFT code, r²SCAN single point with band energies (28 atoms, 32 k-points, bands at 4 k-points): 40 s on 4 vCPUs (Intel Xeon).", "Our DFT code, r²SCAN DFPT Γ-point phonons, permittivity and Born charges with their ground state (28 atoms, 36 k-points, 100-point k-mesh for the density and further k-points of its own for the field's response): 7.6 min on 16 vCPUs (Intel Xeon).", "pydefect, finite-size charge corrections, 34 runs: 1 to 4 s each on 4 vCPUs, summing to 80 s.", "Its runs, timed or not, include those on the perfect crystal, and any on an element, but not those behind its hull of competing phases."]}}